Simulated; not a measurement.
{"formula": "Ac3SbS6", "space_group": "Cmc2_1", "property": "Mössbauer parameters", "of": {"nucleus": "121Sb"}, "method": {"name": "r²SCAN+rVV10", "program": "dft", "known_error": "In our tests its isomer shifts missed 16 measured ones by 0.5 mm/s on average, and its quadrupole couplings missed 83 measured ones of various elements, three of them Sb's, by 10% in the median."}, "notes": ["The parameters are for atoms at rest. Velocities are for the γ ray of 37.13 keV. The coupling is eQVzz, for the ground level's tabulated quadrupole moment Q of −543 mb (Stone, IAEA, INDC(NDS)-0833, 2021).", "The isomer shift is against InSb, from the density at the nucleus by a straight line that is fitted to the measured shifts of 16 sites. In our tests that line put InSb itself at +0.47 mm/s, and not at zero. How well it ranks similar crystals hasn't been tested.", "Spin–orbit coupling is left out, which can move the gradients at and beside Sb. In our tests it moved some heavy elements' by next to nothing, and Bi's in Bi₂Se₃ by over half.", "The remaining notes are on the crystal's structure and ground state.", "The gap in r²SCAN+rVV10 is typically 20 to 30% too narrow, by our tests."], "values": {"sites": {"Sb": {"isomer_shift_mm_per_s": -6.63, "quadrupole_coupling_mm_per_s": 5.26, "Vzz_1e21_V_per_m2": -12.0, "asymmetry": 0.52, "Vzz_axis": "at 47° to its shortest bond (to S)"}}}, "structure": {"cell": {"a": 11.414, "b": 14.275, "c": 7.249}, "sites": [["Ac", "4a", 0, 0.1011, 0], ["Ac", "8b", 0.1866, 0.3963, 0.0735], ["Sb", "4a", 0, 0.3281, 0.6031], ["S", "4a", 0, 0.2704, 0.2338], ["S", "4a", 0, 0.4831, 0.8258], ["S", "8b", 0.1576, 0.2443, 0.7705], ["S", "8b", 0.1632, 0.0213, 0.2853]], "relaxed_in": "r²SCAN+rVV10", "starting_structure": "a calculated one from the Alexandria database"}, "ground_state": {"method": "r²SCAN+rVV10", "program": "dft", "energy_above_hull_meV_per_atom": 40, "magnetic_order": "none"}, "notes_on_the_results": {"notes": ["By Löwdin's projections, Sb's valence shell holds 1.85 s and 2.30 p electrons, of which the p orbital along the axis of Vzz holds 0.83 electrons, and the two across it 0.74 each on average. These counts move charge from anions to cations, so they compare only between sites with like neighbours, and to about 0.03 electron. In our tests an imbalance of under 0.2 electron followed the gradient poorly. In a few test crystals an s electron was worth about −19 mm/s of shift, and a p electron +1."]}, "run_times": {"this_property": ["r²SCAN+rVV10 single point with electric field gradients (20 atoms, 64 k-points): 33 s on 16 vCPUs (Intel Xeon).", "r²SCAN+rVV10 single point (20 atoms, 64 k-points): 57 s on 16 vCPUs (Intel Xeon).", "Together these used 24 vCPU-minutes."]}}